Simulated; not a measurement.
{"formula": "Co4Ir5", "space_group": "Immm", "property": "Bader charges", "method": {"name": "r²SCAN, with Bader's analysis of the density", "program": "our DFT code", "known_error": "In our tests on over 100 crystals, our DFT code's and VASP's mean charges of an element differed by 0.01 e in the median, and by about 0.3 e at most, in perchlorates, where our DFT code's match a calculation with all the electrons."}, "notes": ["Sites are numbered by element in the order of the structure's list, and are given only where an element's atoms differ by 0.05 e or more.", "A Bader charge is not an oxidation state: in a salt it's usually smaller, and in an alloy it also counts how the atoms share the space.", "Our own script averages the atoms' charges, and gives any maximum of the density on a bond between two like atoms of a non-metal or metalloid to those atoms.", "Electrons between the atoms, as in an electride, count as an atom's unless the density has a maximum there.", "The values leave out spin–orbit coupling.", "The remaining notes are on the crystal's structure and ground state.", "r²SCAN puts the magnetic metals Cr, Fe and Co too low in energy beside many of their compounds, so one that has been made can seem unstable, most of all where that element is among its competing phases.", "r²SCAN can give a metal moments that are too large, or that the real one lacks, and can choose the wrong order."], "values": {"mean_charges_e": {"Co": 0.4, "Ir": -0.32}, "charges_of_unlike_sites_e": {"Ir1": -0.41, "Ir2": -0.24, "Ir3": -0.37}, "mean_basin_volumes_Å3": {"Co": 9.9, "Ir": 15.2}}, "structure": {"cell": {"a": 2.665, "b": 7.925, "c": 10.971}, "sites": [["Co", "8l", 0, 0.3357, 0.334], ["Ir", "2a", 0, 0, 0], ["Ir", "4g", 0, 0.3286, 0], ["Ir", "4i", 0, 0, 0.3275]], "relaxed_in": "r²SCAN", "starting_structure": "a calculated one from the Alexandria database"}, "ground_state": {"method": "r²SCAN", "program": "our DFT code", "energy_above_hull_meV_per_atom": 71, "magnetic_order": "antiferromagnetic"}, "run_times": {"this_property": ["Our DFT code, r²SCAN single point with Bader charges (18 atoms, 420 k-points, spin-polarised): 1.8 min on 16 vCPUs (AMD EPYC)."]}}